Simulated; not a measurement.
{"formula": "Nb6C5O", "space_group": "C2/m", "property": "Bader charges", "method": {"name": "r²SCAN, with Bader's analysis of the density", "program": "our DFT code", "known_error": "In our tests on over 100 crystals, our DFT code's and VASP's mean charges of an element differed by 0.01 e in the median, and by about 0.3 e at most, in perchlorates, where our DFT code's match a calculation with all the electrons."}, "notes": ["Sites are numbered by element in the order of the structure's list, and are given only where an element's atoms differ by 0.05 e or more.", "A Bader charge is not an oxidation state: in a salt it's usually smaller, and in an alloy it also counts how the atoms share the space.", "Our own script averages the atoms' charges, and gives any maximum of the density on a bond between two like atoms of a non-metal or metalloid to those atoms.", "Electrons between the atoms, as in an electride, count as an atom's unless the density has a maximum there."], "values": {"mean_charges_e": {"Nb": 1.8, "C": -1.87, "O": -1.42}, "charges_of_unlike_sites_e": {"Nb1": 1.85, "Nb2": 1.77}, "mean_basin_volumes_Å3": {"Nb": 11.1, "C": 11.6, "O": 11.3}}, "structure": {"cell": {"a": 5.504, "b": 9.553, "c": 5.491, "beta": 109.44}, "sites": [["Nb", "4i", 0.2383, 0, 0.7724], ["Nb", "8j", 0.2343, 0.178, 0.2419], ["C", "2a", 0, 0, 0], ["C", "4g", 0, 0.3371, 0], ["C", "4h", 0, 0.166, 0.5], ["O", "2d", 0, 0.5, 0.5]], "relaxed_in": "r²SCAN", "starting_structure": "a calculated one from the Alexandria database"}, "ground_state": {"method": "r²SCAN", "program": "our DFT code", "energy_above_hull_meV_per_atom": 38, "magnetic_order": "none"}, "run_times": {"this_property": ["Our DFT code, r²SCAN single point with Bader charges (12 atoms, 9×9×9 k-mesh): 13 s on 16 vCPUs (AMD EPYC)."]}}